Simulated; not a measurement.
{"series": "On SnF₄(001), one Sn atom takes one NMe₂ after another", "what_changes": "their number", "about": "These values are gathered from the members' own records, and the series may have further members that aren't given here. A pair of members is compared in the methods that have both. The methods disagree on it if two put it in opposite orders, each by more than any stated margin, and it's otherwise too close to tell if one is within that margin. Signs are counted likewise. A percentage is null where the mean size is within the margin. Agreement between methods doesn't show that they're right.", "quantities": [{"quantity": "the energy to take up the last ligand from its acid, in eV", "methods_and_checks": ["A model of a step in thermal atomic layer etching. Materials and reagents are varied systematically, so this pair needn't be a known or workable etch. Each value is the energy of its equation's right side less the left, so a large positive one is a very unfavourable step. What isn't in square brackets is a gas. Each gas is the one written molecule, though some would condense or form dimers, as those of Al and Ga do strongly. Plane-wave PAW DFT, with no zero-point terms. Learned potentials proposed the structures, r²SCAN+rVV10 converged them, and any other method is a single point on those. RPBE has no dispersion term, so can put a state that dispersion binds, as it does a large adsorbed molecule, far too high. This sort missed our check against the temperatures at which chlorosilanes and TiCl₄ begin to etch fluoride powders, which tests only an order. Over 17 cases, the energy of an atom's whole removal from one flat face in r²SCAN+rVV10 put 28 of 38 like pairs (74%) in the measured order, where the mark was 75% and chance gives 50%. Those cases rest on seven slabs, and no other ligand or sort of surface was tested. With two or more ligands on the atom, one search alone can miss a far lower form. "], "members": [{"member": "1", "note": "[surface] + HNMe₂ → [Sn with 1 NMe₂] + HF. NMe₂ is dimethylamide.", "r²SCAN+rVV10": 0.02, "HSE06-D3(BJ)": -0.05, "rev-vdW-DF2": -0.07, "RPBE": 0.44}, {"member": "2", "note": "[Sn with 1 NMe₂] + HNMe₂ → [Sn with 2 NMe₂] + HF. NMe₂ is dimethylamide. By a learned potential, the surface with 2 NMe₂ on its Sn atom and 2 F fewer is metastable by about 1.8 eV.", "r²SCAN+rVV10": 0.46, "HSE06-D3(BJ)": 0.47, "rev-vdW-DF2": 0.31, "RPBE": 1.15}, {"member": "3", "note": "[Sn with 2 NMe₂] + HNMe₂ → [Sn with 3 NMe₂] + HF. With 3 NMe₂, the Sn atom has moved 2.1 Å from its site, and is already partly removed. NMe₂ is dimethylamide. By a learned potential, the surface with 3 NMe₂ on its Sn atom and 3 F fewer is metastable by about 1.9 eV.", "r²SCAN+rVV10": 0.99, "HSE06-D3(BJ)": 0.95, "rev-vdW-DF2": 0.43, "RPBE": 0.46}, {"member": "4", "note": "[Sn with 3 NMe₂] + HNMe₂ → [Sn with 4 NMe₂] + HF. With 3 NMe₂, the Sn atom has moved 2.1 Å from its site, and is already partly removed. With 4 NMe₂, the Sn atom has moved 3.3 Å from its site, and is already partly removed. NMe₂ is dimethylamide. By a learned potential, the surface with 3 NMe₂ on its Sn atom and 3 F fewer is metastable by about 1.9 eV.", "r²SCAN+rVV10": 0.82, "HSE06-D3(BJ)": 0.51, "rev-vdW-DF2": 0.75, "RPBE": 1.18}], "agreement": {"margin": 0.03, "all methods but RPBE": {"on_each_member's_sign": {"agree": 3, "disagree": 0, "too_close_to_tell": 1}, "on_each_pair's_order": {"agree": 5, "disagree": 1}}, "all methods": {"on_each_member's_sign": {"agree": 3, "disagree": 1}, "on_each_pair's_order": {"agree": 2, "disagree": 2, "too_close_to_tell": 2}}, "HSE06-D3(BJ) against r²SCAN+rVV10": {"on_each_member's_sign": {"agree": 3, "disagree": 0, "too_close_to_tell": 1}, "on_each_pair's_order": {"agree": 6, "disagree": 0}, "mean_difference": -0.103, "mean_absolute_difference_as_percent_of_the_mean_size": 18.8, "mean_absolute_difference_in_changes_between_members_as_percent_of_their_mean_size": 30.3}, "rev-vdW-DF2 against r²SCAN+rVV10": {"on_each_member's_sign": {"agree": 3, "disagree": 0, "too_close_to_tell": 1}, "on_each_pair's_order": {"agree": 5, "disagree": 1}, "mean_difference": -0.217, "mean_absolute_difference_as_percent_of_the_mean_size": 38.0, "mean_absolute_difference_in_changes_between_members_as_percent_of_their_mean_size": 46.8}, "RPBE against r²SCAN+rVV10": {"on_each_member's_sign": {"agree": 3, "disagree": 0, "too_close_to_tell": 1}, "on_each_pair's_order": {"agree": 2, "disagree": 2, "too_close_to_tell": 2}, "mean_difference": 0.235, "mean_absolute_difference_as_percent_of_the_mean_size": 87.3, "mean_absolute_difference_in_changes_between_members_as_percent_of_their_mean_size": 113.8}}}, {"quantity": "the energy for the atom to leave with its ligands, in eV", "methods_and_checks": ["A model of a step in thermal atomic layer etching. Materials and reagents are varied systematically, so this pair needn't be a known or workable etch. Each value is the energy of its equation's right side less the left, so a large positive one is a very unfavourable step. What isn't in square brackets is a gas. Each gas is the one written molecule, though some would condense or form dimers, as those of Al and Ga do strongly. Plane-wave PAW DFT, with no zero-point terms. Learned potentials proposed the structures, r²SCAN+rVV10 converged them, and any other method is a single point on those. RPBE has no dispersion term, so can put a state that dispersion binds, as it does a large adsorbed molecule, far too high. This sort missed our check against the temperatures at which chlorosilanes and TiCl₄ begin to etch fluoride powders, which tests only an order. Over 17 cases, the energy of an atom's whole removal from one flat face in r²SCAN+rVV10 put 28 of 38 like pairs (74%) in the measured order, where the mark was 75% and chance gives 50%. Those cases rest on seven slabs, and no other ligand or sort of surface was tested. With two or more ligands on the atom, one search alone can miss a far lower form. "], "members": [{"member": "1", "note": "[Sn with 1 NMe₂] → [vacancy] + SnF₃(NMe₂).", "r²SCAN+rVV10": 4.88, "HSE06-D3(BJ)": 4.35, "rev-vdW-DF2": 3.61, "RPBE": 1.42}, {"member": "2", "note": "[Sn with 2 NMe₂] → [vacancy] + SnF₂(NMe₂)₂. By a learned potential, the surface with 2 NMe₂ on its Sn atom and 2 F fewer is metastable by about 1.8 eV.", "r²SCAN+rVV10": 4.93, "HSE06-D3(BJ)": 4.3, "rev-vdW-DF2": 3.75, "RPBE": 0.9}, {"member": "3", "note": "[Sn with 3 NMe₂] → [vacancy] + SnF(NMe₂)₃. With 3 NMe₂, the Sn atom has moved 2.1 Å from its site, and is already partly removed. By a learned potential, the surface with 3 NMe₂ on its Sn atom and 3 F fewer is metastable by about 1.9 eV.", "r²SCAN+rVV10": 4.66, "HSE06-D3(BJ)": 3.99, "rev-vdW-DF2": 3.98, "RPBE": 1.33, "ωB97M-V": 4.33}, {"member": "4", "note": "[Sn with 4 NMe₂] → [vacancy] + Sn(NMe₂)₄. With 4 NMe₂, the Sn atom has moved 3.3 Å from its site, and is already partly removed. By a learned potential, the surface with 4 NMe₂ on its Sn atom and 4 F fewer is metastable by about 1.0 eV.", "r²SCAN+rVV10": 4.65, "HSE06-D3(BJ)": 4.19, "rev-vdW-DF2": 3.99, "RPBE": 1.18}], "agreement": {"margin": 0.03, "all methods but RPBE": {"on_each_member's_sign": {"agree": 4, "disagree": 0}, "on_each_pair's_order": {"agree": 0, "disagree": 5, "too_close_to_tell": 1}}, "all methods": {"on_each_member's_sign": {"agree": 4, "disagree": 0}, "on_each_pair's_order": {"agree": 0, "disagree": 6}}, "HSE06-D3(BJ) against r²SCAN+rVV10": {"on_each_member's_sign": {"agree": 4, "disagree": 0}, "on_each_pair's_order": {"agree": 4, "disagree": 1, "too_close_to_tell": 1}, "mean_difference": -0.573, "mean_absolute_difference_as_percent_of_the_mean_size": 12.0, "mean_absolute_difference_in_changes_between_members_as_percent_of_their_mean_size": 68.9}, "rev-vdW-DF2 against r²SCAN+rVV10": {"on_each_member's_sign": {"agree": 4, "disagree": 0}, "on_each_pair's_order": {"agree": 1, "disagree": 4, "too_close_to_tell": 1}, "mean_difference": -0.948, "mean_absolute_difference_as_percent_of_the_mean_size": 19.8, "mean_absolute_difference_in_changes_between_members_as_percent_of_their_mean_size": 219.8}, "RPBE against r²SCAN+rVV10": {"on_each_member's_sign": {"agree": 4, "disagree": 0}, "on_each_pair's_order": {"agree": 2, "disagree": 3, "too_close_to_tell": 1}, "mean_difference": -3.57, "mean_absolute_difference_as_percent_of_the_mean_size": 74.7, "mean_absolute_difference_in_changes_between_members_as_percent_of_their_mean_size": 199.1}}}, {"quantity": "the energy of the whole removal from this site, in eV", "methods_and_checks": ["A model of a step in thermal atomic layer etching. Materials and reagents are varied systematically, so this pair needn't be a known or workable etch. Each value is the energy of its equation's right side less the left, so a large positive one is a very unfavourable step. What isn't in square brackets is a gas. Each gas is the one written molecule, though some would condense or form dimers, as those of Al and Ga do strongly. Plane-wave PAW DFT, with no zero-point terms. Learned potentials proposed the structures, r²SCAN+rVV10 converged them, and any other method is a single point on those. RPBE has no dispersion term, so can put a state that dispersion binds, as it does a large adsorbed molecule, far too high. This sort missed our check against the temperatures at which chlorosilanes and TiCl₄ begin to etch fluoride powders, which tests only an order. Over 17 cases, the energy of an atom's whole removal from one flat face in r²SCAN+rVV10 put 28 of 38 like pairs (74%) in the measured order, where the mark was 75% and chance gives 50%. Those cases rest on seven slabs, and no other ligand or sort of surface was tested. With two or more ligands on the atom, one search alone can miss a far lower form. "], "members": [{"member": "1", "note": "[surface] + HNMe₂ → [vacancy] + SnF₃(NMe₂) + HF.", "r²SCAN+rVV10": 4.89, "HSE06-D3(BJ)": 4.29, "rev-vdW-DF2": 3.53, "RPBE": 1.86, "ωB97M-V": 4.58}, {"member": "2", "note": "[surface] + 2 HNMe₂ → [vacancy] + SnF₂(NMe₂)₂ + 2 HF.", "r²SCAN+rVV10": 5.41, "HSE06-D3(BJ)": 4.71, "rev-vdW-DF2": 3.99, "RPBE": 2.49, "ωB97M-V": 5.03}, {"member": "3", "note": "[surface] + 3 HNMe₂ → [vacancy] + SnF(NMe₂)₃ + 3 HF.", "r²SCAN+rVV10": 6.14, "HSE06-D3(BJ)": 5.35, "rev-vdW-DF2": 4.65, "RPBE": 3.38, "ωB97M-V": 5.69}, {"member": "4", "note": "[surface] + 4 HNMe₂ → [vacancy] + Sn(NMe₂)₄ + 4 HF.", "r²SCAN+rVV10": 6.94, "HSE06-D3(BJ)": 6.07, "rev-vdW-DF2": 5.4, "RPBE": 4.42, "ωB97M-V": 6.43}], "agreement": {"margin": 0.03, "all methods but RPBE": {"on_each_member's_sign": {"agree": 4, "disagree": 0}, "on_each_pair's_order": {"agree": 6, "disagree": 0}}, "all methods": {"on_each_member's_sign": {"agree": 4, "disagree": 0}, "on_each_pair's_order": {"agree": 6, "disagree": 0}}, "HSE06-D3(BJ) against r²SCAN+rVV10": {"on_each_member's_sign": {"agree": 4, "disagree": 0}, "on_each_pair's_order": {"agree": 6, "disagree": 0}, "mean_difference": -0.74, "mean_absolute_difference_as_percent_of_the_mean_size": 12.7, "mean_absolute_difference_in_changes_between_members_as_percent_of_their_mean_size": 13.1}, "rev-vdW-DF2 against r²SCAN+rVV10": {"on_each_member's_sign": {"agree": 4, "disagree": 0}, "on_each_pair's_order": {"agree": 6, "disagree": 0}, "mean_difference": -1.45, "mean_absolute_difference_as_percent_of_the_mean_size": 24.9, "mean_absolute_difference_in_changes_between_members_as_percent_of_their_mean_size": 8.9}, "ωB97M-V against r²SCAN+rVV10": {"on_each_member's_sign": {"agree": 4, "disagree": 0}, "on_each_pair's_order": {"agree": 6, "disagree": 0}, "mean_difference": -0.412, "mean_absolute_difference_as_percent_of_the_mean_size": 7.1, "mean_absolute_difference_in_changes_between_members_as_percent_of_their_mean_size": 9.7}, "RPBE against r²SCAN+rVV10": {"on_each_member's_sign": {"agree": 4, "disagree": 0}, "on_each_pair's_order": {"agree": 6, "disagree": 0}, "mean_difference": -2.81, "mean_absolute_difference_as_percent_of_the_mean_size": 48.0, "mean_absolute_difference_in_changes_between_members_as_percent_of_their_mean_size": 24.6}}}, {"quantity": "the energy of the whole removal from the bulk crystal, in eV", "methods_and_checks": ["A model of a step in thermal atomic layer etching. Materials and reagents are varied systematically, so this pair needn't be a known or workable etch. Each value is the energy of its equation's right side less the left, so a large positive one is a very unfavourable step. What isn't in square brackets is a gas. Each gas is the one written molecule, though some would condense or form dimers, as those of Al and Ga do strongly. Plane-wave PAW DFT, with no zero-point terms. Learned potentials proposed the structures, r²SCAN+rVV10 converged them, and any other method is a single point on those. RPBE has no dispersion term, so can put a state that dispersion binds, as it does a large adsorbed molecule, far too high. This sort missed our check against the temperatures at which chlorosilanes and TiCl₄ begin to etch fluoride powders, which tests only an order. Over 17 cases, the energy of an atom's whole removal from one flat face in r²SCAN+rVV10 put 28 of 38 like pairs (74%) in the measured order, where the mark was 75% and chance gives 50%. Those cases rest on seven slabs, and no other ligand or sort of surface was tested. With two or more ligands on the atom, one search alone can miss a far lower form. "], "members": [{"member": "1", "note": "[Sn's share of the crystal] + HNMe₂ → SnF₃(NMe₂) + HF.", "r²SCAN+rVV10": 2.46, "HSE06-D3(BJ)": 1.99, "rev-vdW-DF2": 1.72, "RPBE": 0.69, "ωB97M-V": 2.25}, {"member": "2", "note": "[Sn's share of the crystal] + 2 HNMe₂ → SnF₂(NMe₂)₂ + 2 HF.", "r²SCAN+rVV10": 2.98, "HSE06-D3(BJ)": 2.42, "rev-vdW-DF2": 2.17, "RPBE": 1.32, "ωB97M-V": 2.69}, {"member": "3", "note": "[Sn's share of the crystal] + 3 HNMe₂ → SnF(NMe₂)₃ + 3 HF.", "r²SCAN+rVV10": 3.7, "HSE06-D3(BJ)": 3.06, "rev-vdW-DF2": 2.84, "RPBE": 2.21, "ωB97M-V": 3.35}, {"member": "4", "note": "[Sn's share of the crystal] + 4 HNMe₂ → Sn(NMe₂)₄ + 4 HF.", "r²SCAN+rVV10": 4.51, "HSE06-D3(BJ)": 3.77, "rev-vdW-DF2": 3.59, "RPBE": 3.24, "ωB97M-V": 4.09}], "agreement": {"margin": 0.03, "all methods but RPBE": {"on_each_member's_sign": {"agree": 4, "disagree": 0}, "on_each_pair's_order": {"agree": 6, "disagree": 0}}, "all methods": {"on_each_member's_sign": {"agree": 4, "disagree": 0}, "on_each_pair's_order": {"agree": 6, "disagree": 0}}, "HSE06-D3(BJ) against r²SCAN+rVV10": {"on_each_member's_sign": {"agree": 4, "disagree": 0}, "on_each_pair's_order": {"agree": 6, "disagree": 0}, "mean_difference": -0.603, "mean_absolute_difference_as_percent_of_the_mean_size": 17.7, "mean_absolute_difference_in_changes_between_members_as_percent_of_their_mean_size": 13.0}, "rev-vdW-DF2 against r²SCAN+rVV10": {"on_each_member's_sign": {"agree": 4, "disagree": 0}, "on_each_pair's_order": {"agree": 6, "disagree": 0}, "mean_difference": -0.833, "mean_absolute_difference_as_percent_of_the_mean_size": 24.4, "mean_absolute_difference_in_changes_between_members_as_percent_of_their_mean_size": 8.6}, "ωB97M-V against r²SCAN+rVV10": {"on_each_member's_sign": {"agree": 4, "disagree": 0}, "on_each_pair's_order": {"agree": 6, "disagree": 0}, "mean_difference": -0.318, "mean_absolute_difference_as_percent_of_the_mean_size": 9.3, "mean_absolute_difference_in_changes_between_members_as_percent_of_their_mean_size": 10.0}, "RPBE against r²SCAN+rVV10": {"on_each_member's_sign": {"agree": 4, "disagree": 0}, "on_each_pair's_order": {"agree": 6, "disagree": 0}, "mean_difference": -1.55, "mean_absolute_difference_as_percent_of_the_mean_size": 45.3, "mean_absolute_difference_in_changes_between_members_as_percent_of_their_mean_size": 24.3}}}, {"quantity": "the energy to take up the last ligand from another reagent, in eV", "methods_and_checks": ["A model of a step in thermal atomic layer etching. Materials and reagents are varied systematically, so this pair needn't be a known or workable etch. Each value is the energy of its equation's right side less the left, so a large positive one is a very unfavourable step. What isn't in square brackets is a gas. Each gas is the one written molecule, though some would condense or form dimers, as those of Al and Ga do strongly. Plane-wave PAW DFT, with no zero-point terms. Learned potentials proposed the structures, r²SCAN+rVV10 converged them, and any other method is a single point on those. RPBE has no dispersion term, so can put a state that dispersion binds, as it does a large adsorbed molecule, far too high. This sort missed our check against the temperatures at which chlorosilanes and TiCl₄ begin to etch fluoride powders, which tests only an order. Over 17 cases, the energy of an atom's whole removal from one flat face in r²SCAN+rVV10 put 28 of 38 like pairs (74%) in the measured order, where the mark was 75% and chance gives 50%. Those cases rest on seven slabs, and no other ligand or sort of surface was tested. With two or more ligands on the atom, one search alone can miss a far lower form. "], "members": [{"member": "1", "note": "[surface] + Ga(NMe₂)₃ → [Sn with 1 NMe₂] + GaF(NMe₂)₂.", "r²SCAN+rVV10": -0.72, "HSE06-D3(BJ)": -0.74, "rev-vdW-DF2": -0.77, "RPBE": -0.47}, {"member": "2", "note": "[Sn with 1 NMe₂] + Ga(NMe₂)₃ → [Sn with 2 NMe₂] + GaF(NMe₂)₂. By a learned potential, the surface with 2 NMe₂ on its Sn atom and 2 F fewer is metastable by about 1.8 eV.", "r²SCAN+rVV10": -0.27, "HSE06-D3(BJ)": -0.21, "rev-vdW-DF2": -0.38, "RPBE": 0.24}, {"member": "3", "note": "[Sn with 2 NMe₂] + Ga(NMe₂)₃ → [Sn with 3 NMe₂] + GaF(NMe₂)₂. With 3 NMe₂, the Sn atom has moved 2.1 Å from its site, and is already partly removed. By a learned potential, the surface with 3 NMe₂ on its Sn atom and 3 F fewer is metastable by about 1.9 eV.", "r²SCAN+rVV10": 0.26, "HSE06-D3(BJ)": 0.27, "rev-vdW-DF2": -0.26, "RPBE": -0.45}, {"member": "4", "note": "[Sn with 3 NMe₂] + Ga(NMe₂)₃ → [Sn with 4 NMe₂] + GaF(NMe₂)₂. With 3 NMe₂, the Sn atom has moved 2.1 Å from its site, and is already partly removed. With 4 NMe₂, the Sn atom has moved 3.3 Å from its site, and is already partly removed. By a learned potential, the surface with 3 NMe₂ on its Sn atom and 3 F fewer is metastable by about 1.9 eV.", "r²SCAN+rVV10": 0.08, "HSE06-D3(BJ)": -0.17, "rev-vdW-DF2": 0.05, "RPBE": 0.27}], "agreement": {"margin": 0.03, "all methods but RPBE": {"on_each_member's_sign": {"agree": 2, "disagree": 2}, "on_each_pair's_order": {"agree": 5, "disagree": 1}}, "all methods": {"on_each_member's_sign": {"agree": 1, "disagree": 3}, "on_each_pair's_order": {"agree": 2, "disagree": 2, "too_close_to_tell": 2}}, "HSE06-D3(BJ) against r²SCAN+rVV10": {"on_each_member's_sign": {"agree": 3, "disagree": 1}, "on_each_pair's_order": {"agree": 6, "disagree": 0}, "mean_difference": -0.05, "mean_absolute_difference_as_percent_of_the_mean_size": 25.6, "mean_absolute_difference_in_changes_between_members_as_percent_of_their_mean_size": 29.2}, "rev-vdW-DF2 against r²SCAN+rVV10": {"on_each_member's_sign": {"agree": 3, "disagree": 1}, "on_each_pair's_order": {"agree": 5, "disagree": 1}, "mean_difference": -0.178, "mean_absolute_difference_as_percent_of_the_mean_size": 53.4, "mean_absolute_difference_in_changes_between_members_as_percent_of_their_mean_size": 46.5}, "RPBE against r²SCAN+rVV10": {"on_each_member's_sign": {"agree": 2, "disagree": 2}, "on_each_pair's_order": {"agree": 2, "disagree": 2, "too_close_to_tell": 2}, "mean_difference": 0.06, "mean_absolute_difference_as_percent_of_the_mean_size": 124.8, "mean_absolute_difference_in_changes_between_members_as_percent_of_their_mean_size": 113.1}}}, {"quantity": "the energy of the whole removal from this site by that reagent, in eV", "methods_and_checks": ["A model of a step in thermal atomic layer etching. Materials and reagents are varied systematically, so this pair needn't be a known or workable etch. Each value is the energy of its equation's right side less the left, so a large positive one is a very unfavourable step. What isn't in square brackets is a gas. Each gas is the one written molecule, though some would condense or form dimers, as those of Al and Ga do strongly. Plane-wave PAW DFT, with no zero-point terms. Learned potentials proposed the structures, r²SCAN+rVV10 converged them, and any other method is a single point on those. RPBE has no dispersion term, so can put a state that dispersion binds, as it does a large adsorbed molecule, far too high. This sort missed our check against the temperatures at which chlorosilanes and TiCl₄ begin to etch fluoride powders, which tests only an order. Over 17 cases, the energy of an atom's whole removal from one flat face in r²SCAN+rVV10 put 28 of 38 like pairs (74%) in the measured order, where the mark was 75% and chance gives 50%. Those cases rest on seven slabs, and no other ligand or sort of surface was tested. With two or more ligands on the atom, one search alone can miss a far lower form. "], "members": [{"member": "1", "note": "[surface] + Ga(NMe₂)₃ → [vacancy] + SnF₃(NMe₂) + GaF(NMe₂)₂.", "r²SCAN+rVV10": 4.16, "HSE06-D3(BJ)": 3.61, "rev-vdW-DF2": 2.84, "RPBE": 0.95, "ωB97M-V": 3.88}, {"member": "2", "note": "[surface] + 2 Ga(NMe₂)₃ → [vacancy] + SnF₂(NMe₂)₂ + 2 GaF(NMe₂)₂.", "r²SCAN+rVV10": 3.94, "HSE06-D3(BJ)": 3.35, "rev-vdW-DF2": 2.6, "RPBE": 0.67, "ωB97M-V": 3.63}, {"member": "3", "note": "[surface] + 3 Ga(NMe₂)₃ → [vacancy] + SnF(NMe₂)₃ + 3 GaF(NMe₂)₂.", "r²SCAN+rVV10": 3.93, "HSE06-D3(BJ)": 3.31, "rev-vdW-DF2": 2.57, "RPBE": 0.65, "ωB97M-V": 3.59}, {"member": "4", "note": "[surface] + 4 Ga(NMe₂)₃ → [vacancy] + Sn(NMe₂)₄ + 4 GaF(NMe₂)₂.", "r²SCAN+rVV10": 4.0, "HSE06-D3(BJ)": 3.34, "rev-vdW-DF2": 2.63, "RPBE": 0.77, "ωB97M-V": 3.63}], "agreement": {"margin": 0.03, "all methods but RPBE": {"on_each_member's_sign": {"agree": 4, "disagree": 0}, "on_each_pair's_order": {"agree": 3, "disagree": 0, "too_close_to_tell": 3}}, "all methods": {"on_each_member's_sign": {"agree": 4, "disagree": 0}, "on_each_pair's_order": {"agree": 3, "disagree": 0, "too_close_to_tell": 3}}, "HSE06-D3(BJ) against r²SCAN+rVV10": {"on_each_member's_sign": {"agree": 4, "disagree": 0}, "on_each_pair's_order": {"agree": 3, "disagree": 0, "too_close_to_tell": 3}, "mean_difference": -0.605, "mean_absolute_difference_as_percent_of_the_mean_size": 15.1, "mean_absolute_difference_in_changes_between_members_as_percent_of_their_mean_size": 48.0}, "rev-vdW-DF2 against r²SCAN+rVV10": {"on_each_member's_sign": {"agree": 4, "disagree": 0}, "on_each_pair's_order": {"agree": 4, "disagree": 0, "too_close_to_tell": 2}, "mean_difference": -1.35, "mean_absolute_difference_as_percent_of_the_mean_size": 33.6, "mean_absolute_difference_in_changes_between_members_as_percent_of_their_mean_size": 22.7}, "ωB97M-V against r²SCAN+rVV10": {"on_each_member's_sign": {"agree": 4, "disagree": 0}, "on_each_pair's_order": {"agree": 4, "disagree": 0, "too_close_to_tell": 2}, "mean_difference": -0.325, "mean_absolute_difference_as_percent_of_the_mean_size": 8.1, "mean_absolute_difference_in_changes_between_members_as_percent_of_their_mean_size": 40.0}, "RPBE against r²SCAN+rVV10": {"on_each_member's_sign": {"agree": 4, "disagree": 0}, "on_each_pair's_order": {"agree": 5, "disagree": 0, "too_close_to_tell": 1}, "mean_difference": -3.25, "mean_absolute_difference_as_percent_of_the_mean_size": 81.0, "mean_absolute_difference_in_changes_between_members_as_percent_of_their_mean_size": 33.3}}}]}